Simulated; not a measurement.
{"formula": "Ag2CuVTe4", "space_group": "P-42m", "property": "electronic permittivity and Born charges", "method": {"name": "HSE06 perturbation theory, with the ions held, on the structure from r²SCAN+rVV10", "program": "dft", "known_error": "In our tests of HSE06 on 19 crystals without moments, the electronic permittivity was typically 2% from the measured one, and at worst 35% too low."}, "notes": ["The indices and the reflectance, at normal incidence, hold well below the gap and above the vibrations, and the polarisability is by Clausius and Mossotti's relation. A single permittivity is a mean over directions, and the single index and the reflectance follow from the mean electronic permittivity. The principal indices are listed lowest first, and the birefringence is their spread.", "Tensors have x along a and y in the plane of a and b, and a Born tensor is that of the atom at its site's listed position, with a row for each direction of the field.", "The structure's stability wasn't tested in HSE06.", "The values leave out spin–orbit coupling.", "The remaining notes are on the crystal's structure and ground state.", "r²SCAN+rVV10 puts Cu's and Ag's filled d levels too high, so such a compound's gap is typically 0.6 to 1.1 eV too narrow, and can close."], "caution": "Some of these results are doubtful; see the notes after them.", "values": {"electronic_permittivity": 7.86, "refractive_index": 2.8, "principal_refractive_indices": [2.747, 2.747, 2.912], "birefringence": 0.165, "reflectance_below_the_gap": 0.225, "electronic_polarisability_Å3_per_formula_unit": 38.7, "electronic_permittivity_tensor": [[7.55, 0, 0], [0, 7.55, 0], [0, 0, 8.48]], "born_charges_e": [{"site": "Ag", "mean": 0.25, "tensor": [[0.12, 0, 0], [0, 0.43, 0], [0, 0, 0.22]]}, {"site": "Cu", "mean": 0.06, "tensor": [[0.03, 0, 0], [0, 0.03, 0], [0, 0, 0.13]]}, {"site": "V", "mean": 1.15, "tensor": [[1.03, 0, 0], [0, 1.03, 0], [0, 0, 1.39]]}, {"site": "Te", "mean": -0.43, "tensor": [[-0.4, -0.75, 0.72], [-0.75, -0.4, 0.72], [0.9, 0.9, -0.49]]}]}, "structure": {"cell": {"a": 6.275, "c": 5.911}, "sites": [["Ag", "2e", 0.5, 0, 0], ["Cu", "1b", 0.5, 0.5, 0.5], ["V", "1d", 0.5, 0.5, 0], ["Te", "4n", 0.2643, 0.2643, 0.2625]], "relaxed_in": "r²SCAN+rVV10", "starting_structure": "a calculated one, made by putting other elements into a structure from the Materials Project or the Crystallography Open Database and relaxing it with the learned potential PET-OMat"}, "ground_state": {"method": "r²SCAN+rVV10", "program": "dft", "energy_above_hull_meV_per_atom": 63, "magnetic_order": "none"}, "notes_on_the_results": {"notes": ["Where the gap without exact exchange is narrow or closed, as it is here, HSE06's electronic permittivity can be far off.", "The remaining notes are on the crystal's structure and ground state.", "The crystal's relaxation began in space group Cmm2 with 8 atoms in the primitive cell, and ended within 0.03 Å of the higher symmetry of space group P-42m."]}, "run_times": {"this_property": ["HSE06 single point (8 atoms, 32 k-points): 24 s on 16 vCPUs (Intel Xeon).", "HSE06 DFPT permittivity and Born charges with their ground state (8 atoms, 32 k-points, further k-points of its own for the field's response): 2.2 min on 16 vCPUs (AMD EPYC).", "Together these used 42 vCPU-minutes."]}}